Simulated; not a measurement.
{"formula": "CsHoS2", "space_group": "P6_3/mmc", "property": "band gap", "method": {"name": "HSE06, without phonons or spin–orbit coupling", "program": "our DFT code", "known_error": "In our tests on six semiconductors with 4f electrons in the core, HSE06's gap was narrower than the measured one, mostly an edge of absorption, by 0.35 eV on average and by up to 0.6."}, "notes": ["Real 4f levels can lie within the gap, and absorb light below it.", "The remaining notes are on the crystal's structure and ground state.", "Ho is calculated as trivalent, with its 4f electrons held in the core, so their moment and levels are left out. Its PAW file is pslibrary's, regenerated with an added f projector that was set by agreement with VASP."], "structure": {"cell": {"a": 4.032, "c": 15.997}, "sites": [["Cs", "2c", "1/3", "2/3", 0.25], ["Ho", "2a", 0, 0, 0], ["S", "4f", "1/3", "2/3", 0.5913]], "relaxed_in": "r²SCAN+rVV10", "starting_structure": "a calculated one from the Materials Project"}, "values": {"band_gap_eV": 3.07, "gap_type": "indirect", "valence_top_at": "Γ", "conduction_bottom_at": "M", "least_direct_gap_eV": 3.78, "least_direct_gap_at": "M"}, "ground_state": {"method": "r²SCAN+rVV10", "program": "our DFT code", "energy_above_hull_meV_per_atom": 0, "band_gap_eV": 2.49, "magnetic_order_without_4f_moments": "none"}, "run_times": {"this_property": ["Our DFT code, HSE06 single point (8 atoms, 72 k-points): 21 s on 16 vCPUs (AMD EPYC)."]}}